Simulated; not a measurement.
{"what": "the O 1s and Al 2p XPS lines at a defect", "defect": "interstitial O", "place": "2.3 Å into the amorphous Al₂O₃ from interface 1, amorphous InGaZnO₄ under amorphous Al₂O₃", "stack": "amorphous Al₂O₃ on amorphous InGaZnO₄", "series": ["XPS lines: interstitial O in a stack of amorphous Al₂O₃ on amorphous InGaZnO₄, by its depth at interface 1, amorphous InGaZnO₄ under amorphous Al₂O₃"], "model": "The clean cell has 270 atoms and is 11.0 × 11.0 Å in the plane. It repeats 14 Å of amorphous InGaZnO₄ and 11 Å of amorphous Al₂O₃, with no vacuum. The periodic stack has 14 Å of amorphous InGaZnO₄ and 11 Å of amorphous Al₂O₃, with two abrupt interfaces and no hydrogen. Both glasses were melted and quenched together, with walls to keep their cations from mixing, on the learned potential NEP89, and then annealed on the learned potential PET-MAD, while a restraint kept the layers from polarising along the normal. This one was chosen from 8 that r²SCAN relaxed, by their energies, gaps, built-in fields and odd coordinations. r²SCAN aged it by keeping whichever of 630 local disturbances lowered it, and relaxed its atoms and its period at a fixed area. The disorder of so small a cell leaves a built-in field of about 0.4 V/nm in the amorphous InGaZnO₄, in r²SCAN. It is one model of many possible local structures.", "method": "XPS binding energies by ΔSCF in VASP 6.6.1, with plane waves to 420 eV and PAW potentials, in the screened hybrid HSE06, the meta-GGA r²SCAN and the GGA PBEsol, each self-consistent. A binding energy is the total energy with one core electron taken from one atom, less the ground state's, with the atoms held. The valence electrons relax about the hole. The hole is spherical and has no spin, and the other core electrons are frozen, so there are no multiplets, spin–orbit splittings, satellites or widths. The structures were relaxed beforehand in our DFT code's HSE06. The runs have the one k-point (¼, ¼, ¼). The electron leaves the cell, and the hole's periodic images are removed by this study's own solution of Komsa and Pasquarello's model, with the layers' calculated optical permittivities. That leaves a lone hole at its nearest interface, with the thick layer on each side going on for ever, and with any layer of under 8.5 Å between them as it is. No layer has free carriers. The defect has the lowest form that a search found near its site, from starts that were built by rule or proposed by learned potentials. It's named as it was built, and its bonds show what it became. Only a few of the added and near atoms have a hole. Most near ones were picked for a bond to an added atom or for the largest change of their potential in our DFT code, so they aren't typical. Each charge has the spin that a search for lower electronic states found in our DFT code, and keeps it with the hole. Of the charges that stayed at the defect, those given are up to three that HSE06 has lowest as the Fermi level crosses the upper half of the gap of amorphous InGaZnO₄, with the one at its top, and the neutral one of a bare O vacancy. None under −4 was tried, and those over +4 only for some impurities and added protons. The defect's own images are removed by that model too, with static permittivities, and its cell is lined up with the clean stack at the far atoms. The PAW files are Al_GW, Ga_d, In_d, O and Zn. VASP's warning from BRMIX comes once, as a charged cell's run starts from neutral atoms' densities, and is harmless there. Where mixing didn't settle, a run went on by direct minimisation, and any error from FEXCP is that first try's.", "known_errors": "Against measurements, this study's HSE06 values (r²SCAN's at metals) were off on average by 0.32 eV (28.4%) in 55 shifts of atoms at interfaces or defects (with the right sign in 50 of the 51 of 0.3 eV or more), 0.33 eV (12.1%) in 16 shifts between layers (with the right sign in 16 of the 16 of 0.3 eV or more) and 0.42 eV (42% of a typical shift of 1 eV) in 38 lines counted from another element's or from a metal's Fermi level. Our marks are 25% with nine right signs in ten for each of the first two groups, and 0.5 eV for the third. By those, the first misses. Without GeO₂'s values, whose miss led us to change Ge's PAW file, the first group was 0.29 eV (26.6%) off, and the first misses. 49 more measured values have no calculated one. A measured peak's assignment to a bonding is itself often inferred, and some were measured on another shell, as Ga's and Ge's 3d. Of the shifts in the first two groups, O's 12 were 0.50 eV (32.1%) off. As a test of the frozen core, HSE06's shifts between gas molecules were set against all-electron ΔSCF in PySCF: O 1s was, on average over 15 shifts, 0.02 eV (1%) off; Al 2p was, on average over 2 shifts, 0.15 eV (12%) off. In r²SCAN, a cell of twice the area moved six shifts in three clean stacks by up to 0.04 eV (4% of a shift of 1 eV), and a 4 × 4 mesh of k-points by up to 0.01. A shift between two layers includes this model's interface dipole. Its error can only be judged from the band offsets, which have the functional's own error too. In our DFT code's HSE06 its barrier for holes from amorphous InGaZnO₄ into amorphous Al₂O₃, as a mean over its interfaces, is 1.21 eV (127%) under one laboratory's measurement, and has the opposite sign, so which side's band edge is the higher is probably wrong here. Over this study's defects the size checks average 0.02, 0.03 and 0.07 eV at charges 0, ±1 and ±2 (about 9, 3 and 6% of the initial-state changes), though far-reaching forms have none. At ±3 and ±4, where few have one, the correction for the defect's images averages 0.4 eV (25%). No higher charge has one, so those are the least sure. ", "notes": ["With the defect in charge 0, O122 lies 1.8 Å from its own site in the clean stack; 21 bonds beyond the defect's own atoms have formed or broken, so the changes include a rearrangement of the stack.", "With the defect in charge −2, the added atom has displaced one of the stack's own, which leaves O122 as the interstitial, and the place and centre given are O122's; O122 lies 2.0 Å from its own site in the clean stack; 17 bonds beyond the defect's own atoms have formed or broken, so the changes include a rearrangement of the stack.", "No value is given where the hole pulls an empty level under the filled ones, and draws electrons into it, which sudden photoemission need not do. That is so in r²SCAN and PBEsol for O271 in charge 0 and O122 in charge 0.", "No value is given where a run didn't converge or gave no result. That is so in HSE06 for O122 in charge 0."], "conventions": "A shift is positive where the binding energy is higher, and counts from a layer's mean line in the clean stack: O 1s from that of the amorphous InGaZnO₄ and O 1s and Al 2p from that of the amorphous Al₂O₃. A mean line is that of the layer's regular inner atoms, with their mean initial state and the mean screening of up to three of them. A shift's initial-state part is that of the core's Kohn–Sham level in the ground state, and its final-state part is the rest, which comes from how the hole is screened. Where both layers have an element, each atom's shift counts from the layer in which it lies. No shift between the two layers is given, since this model's interface dipole is probably far from a real stack's. Each binding energy is calculated as a difference from the same line in a gas, and put on an absolute scale by the measured O 1s at 539.9 eV in H₂O (as given in Huang, J. Chem. Theory Comput., 20, 7990, 2024) and Al 2p at 79.33 eV in Al(C₅H₇O₂)₃ (as given in Schaaf, Lawrence Berkeley Laboratory preprint LBL-4176, 1975, on an old scale that is probably about 0.2 eV low). A shift uses no measured value. The valence edge of amorphous InGaZnO₄ is its bulk's, at the layer's middle in the clean stack, in each functional's own bands, and a crystal's includes spin–orbit coupling. Its distance from this cell's last filled level is our DFT code's, with r²SCAN's for PBEsol. A measurement from the Fermi level is higher by that level's height over the edge. An IAO charge is an atom's charge in our DFT code's intrinsic atomic orbitals, in HSE06, without the hole. Atoms keep their numbers in the clean stack. A depth counts from the plane that divides two layers, which an interface's own atoms can lie on either side of. Interface 1 is amorphous InGaZnO₄ under amorphous Al₂O₃. Interface 2 is amorphous InGaZnO₄ over amorphous Al₂O₃. Added atoms follow the last. A change is an atom's binding energy with the defect, less its own in the clean stack. Places in Å count from the defect's centre, with z across the layers. In the model of the images the defect is three Gaussian charges of either sign, at that centre and 4 Å above and below it, which add up to its own and are fitted to the far atoms' levels.", "mean_lines_of_the_clean_stack": [{"line": "O 1s", "layer": "amorphous InGaZnO₄", "inner_atoms": 45, "of_which_a_hole_counts_in_the_mean": 3, "shift_eV": "the zero", "O 1s binding energy from the valence edge of amorphous InGaZnO₄, eV": {"HSE06": 527.74, "r²SCAN": 528.57, "PBEsol": 528.93}, "standard_deviation_of_their_initial_state_shifts_in_PBEsol_eV": 0.34, "slope_of_the_layer's_initial_state_shifts_along_z_in_PBEsol_eV_per_nm": -0.08, "part of the line that is screening by the other layers, in the continuum model, eV": 0.02}, {"line": "Al 2p", "layer": "amorphous Al₂O₃", "inner_atoms": 25, "of_which_a_hole_counts_in_the_mean": 3, "shift_eV": "the zero", "Al 2p binding energy on a scale that puts the mean O 1s line of the amorphous Al₂O₃ at 531 eV, eV": {"HSE06": 74.56, "r²SCAN": 74.51, "PBEsol": 74.42}, "standard_deviation_of_their_initial_state_shifts_in_PBEsol_eV": 0.38, "slope_of_the_layer's_initial_state_shifts_along_z_in_PBEsol_eV_per_nm": 0.22, "part of the line that is screening by the other layers, in the continuum model, eV": -0.04}, {"line": "O 1s", "layer": "amorphous Al₂O₃", "inner_atoms": 40, "of_which_a_hole_counts_in_the_mean": 3, "shift_eV": "the zero", "standard_deviation_of_their_initial_state_shifts_in_PBEsol_eV": 0.42, "slope_of_the_layer's_initial_state_shifts_along_z_in_PBEsol_eV_per_nm": 0.22, "part of the line that is screening by the other layers, in the continuum model, eV": -0.05}], "the_same_atoms_in_the_clean_stack": [{"atom": "O122", "place": "2.0 Å into the amorphous Al₂O₃ from interface 1", "bonds_angstrom": {"Al183": 1.766, "Al178": 1.77, "In25": 2.191}, "bond_angles_degrees": [112, 115, 120], "iao_charge": -0.9, "O 1s shift, eV": {"HSE06": -0.15, "r²SCAN": -0.17, "PBEsol": -0.19}, "parts_of_PBEsol's_shift_eV": {"initial_state": 0.15, "final_state": -0.34}}, {"atom": "Al183", "place": "3.6 Å into the amorphous Al₂O₃ from interface 1", "bonds_angstrom": {"O205": 1.747, "O220": 1.761, "O122": 1.766, "O199": 1.772}, "iao_charge": 1.34, "Al 2p shift, eV": {"HSE06": -0.43, "r²SCAN": -0.45, "PBEsol": -0.39}, "parts_of_PBEsol's_shift_eV": {"initial_state": -0.44, "final_state": 0.05}}], "with_the_defect": [{"charge": "0", "net_spin_moment_mu_B": 0, "Fermi levels at which our DFT code's HSE06 has it lowest of the charges that stayed at the defect, in eV over the valence edge of amorphous InGaZnO₄ where that layer comes nearest, in a gap of 2.62 eV": [1.06, 1.58], "place": "2.3 Å into the amorphous Al₂O₃ from interface 1", "new_bonds_angstrom": {"Ga14–O115": 1.95, "In21–O72": 2.36, "In25–O204": 2.46, "In37–O218": 2.44, "In39–O117": 2.21, "Zn44–O104": 2.22, "O98–Al182": 2.0, "O122–Al146": 1.89, "O122–Al157": 1.88, "O122–O271": 1.49, "Al157–O271": 1.98, "Al178–O259": 1.8, "Al183–O271": 1.87}, "broken_bonds_angstrom": {"Ga12–O259": 2.51, "Ga14–O138": 2.87, "In22–O65": 3.05, "In25–O122": 3.31, "In31–O117": 2.61, "In37–O100": 2.9, "In39–O72": 3.27, "O98–Al157": 3.24, "O122–Al178": 4.45, "O122–Al183": 2.37, "Al157–O260": 3.41}, "atoms_with_a_hole": [{"atom": "O271", "which": "added", "place": "2.3 Å into the amorphous Al₂O₃ from interface 1", "bonds_angstrom": {"O122": 1.489, "Al183": 1.874, "Al157": 1.981}, "bond_angles_degrees": [64, 89, 102], "iao_charge": -0.45, "O 1s shift, eV": {"HSE06": 2.51}}, {"atom": "O122", "which": "bonded to the added O", "place": "3.0 Å into the amorphous Al₂O₃ from interface 1", "bonds_angstrom": {"O271": 1.489, "Al157": 1.881, "Al146": 1.885}, "bond_angles_degrees": [71, 103, 109], "iao_charge": -0.44}, {"atom": "Al183", "which": "bonded to the added O", "place": "3.8 Å into the amorphous Al₂O₃ from interface 1", "bonds_angstrom": {"O205": 1.724, "O220": 1.747, "O199": 1.763, "O271": 1.874}, "iao_charge": 1.37, "Al 2p shift, eV": {"HSE06": 0.29, "r²SCAN": 0.24, "PBEsol": 0.23}, "parts_of_PBEsol's_shift_eV": {"initial_state": 0.19, "final_state": 0.04}, "change_eV": {"HSE06": 0.72, "r²SCAN": 0.69, "PBEsol": 0.62}, "parts_of_PBEsol's_change_eV": {"initial_state": 0.63, "final_state": -0.01}}], "near_atoms_angstrom": {"O271": [0.0, 0.0, 0.0], "O122": [0.89, -0.93, 0.75], "Al183": [-0.04, 1.12, 1.5], "Al157": [-0.85, -1.64, 0.71], "In25": [1.48, 1.09, -1.8], "O199": [-1.44, 0.32, 2.21], "O225": [1.52, -1.05, -1.95], "Al146": [1.82, -2.02, -0.48], "O205": [0.01, 2.67, 0.74], "O115": [-0.14, -2.79, -0.48], "O262": [-2.53, -1.29, 0.34], "O220": [1.34, 0.86, 2.54], "O229": [2.48, 1.71, 0.07], "O106": [-0.22, 1.94, -2.6], "O264": [-2.0, -1.14, -2.45], "O101": [-2.97, 1.12, -1.17], "Al178": [-3.11, -0.65, -1.18]}, "PBEsol's initial-state changes of the near atoms' lines, with no hole, eV": {"O122 1s": 2.74, "Al183 2p": 0.63, "Al157 2p": 0.4, "In25 3d": 0.52, "O199 1s": 0.35, "O225 1s": 0.43, "Al146 2p": 0.13, "O205 1s": 0.31, "O115 1s": 0.68, "O262 1s": 0.2, "O220 1s": -0.08, "O229 1s": 0.15, "O106 1s": 0.16, "O264 1s": 0.06, "O101 1s": 0.08, "Al178 2p": 0.34}}, {"charge": "−2", "net_spin_moment_mu_B": 0, "Fermi levels at which our DFT code's HSE06 has it lowest of the charges that stayed at the defect, in eV over the valence edge of amorphous InGaZnO₄ where that layer comes nearest, in a gap of 2.62 eV": [1.58, 2.62], "place": "3.3 Å into the amorphous Al₂O₃ from interface 1", "new_bonds_angstrom": {"Ga14–O115": 1.92, "In21–O72": 2.38, "In25–O134": 2.41, "In25–O271": 2.16, "In37–O218": 2.4, "In39–O117": 2.19, "O98–Al182": 1.98, "O122–Al146": 1.86, "O122–Al157": 1.75, "O122–Al167": 2.23, "Al178–O271": 1.75, "Al183–O271": 1.85}, "broken_bonds_angstrom": {"Ga14–O138": 2.92, "In22–O65": 3.09, "In25–O122": 3.53, "In37–O100": 2.99, "In39–O72": 3.27, "O98–Al157": 3.12, "O122–Al178": 3.56, "Al157–O260": 3.52}, "atoms_with_a_hole": [{"atom": "O271", "which": "added, and now on one of the stack's own sites", "place": "1.8 Å into the amorphous Al₂O₃ from interface 1", "bonds_angstrom": {"Al178": 1.747, "Al183": 1.851, "In25": 2.159}, "bond_angles_degrees": [106, 126, 128], "iao_charge": -0.89, "O 1s shift, eV": {"HSE06": -1.07, "r²SCAN": -1.09, "PBEsol": -1.05}, "parts_of_PBEsol's_shift_eV": {"initial_state": -0.64, "final_state": -0.41}}, {"atom": "O122", "which": "0.0 Å from the defect's centre", "place": "3.3 Å into the amorphous Al₂O₃ from interface 1", "bonds_angstrom": {"Al157": 1.752, "Al146": 1.859, "Al183": 2.002, "Al167": 2.235}, "iao_charge": -0.87, "O 1s shift, eV": {"HSE06": -0.63, "r²SCAN": -0.63, "PBEsol": -0.6}, "parts_of_PBEsol's_shift_eV": {"initial_state": -0.51, "final_state": -0.09}, "change_eV": {"HSE06": -0.48, "r²SCAN": -0.46, "PBEsol": -0.42}, "parts_of_PBEsol's_change_eV": {"initial_state": -0.66, "final_state": 0.24}}, {"atom": "Al183", "which": "bonded to the added O", "place": "3.5 Å into the amorphous Al₂O₃ from interface 1", "bonds_angstrom": {"O205": 1.802, "O220": 1.815, "O271": 1.851, "O199": 1.857, "O122": 2.002}, "iao_charge": 1.3, "Al 2p shift, eV": {"HSE06": -0.7, "r²SCAN": -0.7, "PBEsol": -0.68}, "parts_of_PBEsol's_shift_eV": {"initial_state": -0.66, "final_state": -0.02}, "change_eV": {"HSE06": -0.27, "r²SCAN": -0.25, "PBEsol": -0.29}, "parts_of_PBEsol's_change_eV": {"initial_state": -0.22, "final_state": -0.07}}], "near_atoms_angstrom": {"O122": [0.0, 0.0, 0.0], "Al157": [-1.56, -0.78, -0.18], "Al146": [1.0, -0.88, -1.3], "Al183": [-0.66, 1.88, 0.21], "Al167": [0.75, 0.2, 2.09], "O213": [1.73, -1.06, 1.37], "O271": [-1.22, 1.51, -1.52], "O220": [0.63, 1.87, 1.49], "O115": [-0.93, -1.82, -1.46], "O199": [-2.15, 1.25, 1.13], "O270": [-1.93, -1.6, 1.29], "O225": [0.74, -0.01, -2.87], "O133": [2.75, -0.48, -1.04], "O234": [-0.69, -0.02, 3.04], "O262": [-3.18, -0.26, -0.74], "O229": [1.72, 2.68, -0.98], "Al150": [-2.33, -0.18, 2.43]}, "PBEsol's initial-state changes of the near atoms' lines, with no hole, eV": {"O122 1s": -0.66, "Al157 2p": -0.74, "Al146 2p": -0.63, "Al183 2p": -0.22, "Al167 2p": -0.76, "O213 1s": -1.53, "O220 1s": -1.27, "O115 1s": -0.05, "O199 1s": -0.35, "O270 1s": -0.1, "O225 1s": -0.28, "O133 1s": -0.68, "O234 1s": -0.71, "O262 1s": -0.16, "O229 1s": -0.55, "Al150 2p": -0.61}}], "agreement_of_the_functionals_on_the_changes": {"margin": 0.1, "all methods": {"on_each_atom's_sign": {"agree": 3, "disagree": 0}, "on_each_pair's_order": {"agree": 3, "disagree": 0}}, "r²SCAN against HSE06": {"on_each_atom's_sign": {"agree": 3, "disagree": 0}, "on_each_pair's_order": {"agree": 3, "disagree": 0}, "mean_difference": 0.00333, "mean_absolute_difference_as_percent_of_the_mean_size": 4.8, "mean_absolute_difference_in_changes_between_atoms_as_percent_of_their_mean_size": 4.2}, "PBEsol against HSE06": {"on_each_atom's_sign": {"agree": 3, "disagree": 0}, "on_each_pair's_order": {"agree": 3, "disagree": 0}, "mean_difference": -0.02, "mean_absolute_difference_as_percent_of_the_mean_size": 12.2, "mean_absolute_difference_in_changes_between_atoms_as_percent_of_their_mean_size": 13.3}}, "median minutes for one hole on 32 CPUs, with each functional starting from the last one's orbitals": {"PBEsol": 6.0, "r²SCAN": 5.7, "HSE06": 58.0}, "run_times": ["single points of the ground state in VASP, in PBEsol, then r²SCAN, then HSE06, 3 runs (270 to 271 atoms): 4,774 to 6,063 s each on 32 vCPUs (AMD EPYC, Intel Xeon).", "single points with a core hole in VASP, in PBEsol, then r²SCAN, then HSE06, 17 runs (270 to 271 atoms): 2,811 to 14,080 s each on 32 vCPUs (AMD EPYC, Intel Xeon)."]}